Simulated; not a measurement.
{"formula": "CuCoBrCl3", "space_group": "P1", "property": "relaxed structure and formation energy", "method": {"name": "r²SCAN+U+rVV10 (U = 2.3 eV on Co)", "program": "dft", "known_error": "On oxides and halides with a U in our tests, it missed measured formation enthalpies by 0.03 eV per atom and volumes by 2% on average. Its competing phases and elements may have used any of our builds. Put on one zero, their energies agreed within 0.13 meV per atom in nine of ten, but about one magnetic run in fifty ended in another state."}, "notes": ["A learned potential took the relaxation's first steps, and DFT finished it. No distortion of lower symmetry was looked for, except any that an order of spins or orbitals brings, so the crystal may be unstable against one.", "The hull is built from a list of measured and predicted phases of these elements, in the same method. Most of those were relaxed by a learned potential and then loosely by DFT, which in a few left the potential's cell as it was.", "The energies of the metals with a U, and of O₂, F₂ and Cl₂, each have a shift that is fitted to measured formation enthalpies.", "A label such as Cl1 counts that element's sites, in the structure's order.", "The formation energy is relative to fcc Cu, Co's fitted energy, solid Br₂ and Cl₂'s fitted energy.", "Our list of phases has no other structure of this formula, so none was compared.", "r²SCAN binds monovalent Cu in halides too weakly against divalent Cu and the metal, by 0.3 to 0.5 eV for each Cu atom in our tests against measurement. So it makes the real CuCl, CuBr and CuI unstable, and halides with less Cu too stable.", "r²SCAN+U+rVV10 can choose the wrong magnetic order, or give one to a crystal that really has none."], "caution": "Some of these results are doubtful; see the notes after them.", "values": {"formation_energy_eV_per_atom": -0.722, "energy_above_hull_meV_per_atom": 96, "band_gap_eV": 0.83, "gap_is_direct": false, "least_direct_gap_eV": 0.94, "density_g_per_cm3": 3.41, "volume_Å3_per_atom": 25.06, "magnetic_order": "ferromagnetic", "kind_of_order_is_decided_in_this_method": false, "net_moment_μB_per_formula_unit": 4.0, "dimensions_of_bonding": 3, "is_polar": true, "nearest_neighbours_Å": {"Cu–Cl": 2.24, "Co–Cl": 2.28, "Cu–Br": 2.39}, "neighbours": {"Cu": "3 Cl (2 at 2.24 and 1 at 2.27 Å) and 1 Br at 2.39 Å [CuCl₃Br, with angles of 96, 97, 138 and 143°]", "Co": "3 Cl (2 at 2.28 and 1 at 2.29 Å) and 1 Br at 2.42 Å [CoCl₃Br tetrahedron, angles 102 to 122°]", "Br": "1 Cu at 2.39 Å and 1 Co at 2.42 Å (Cu–Br–Co 105°)", "Cl1": "1 Cu at 2.24 Å and 1 Co at 2.28 Å (Cu–Cl–Co 107°)", "Cl2": "1 Cu at 2.27 Å and 1 Co at 2.28 Å (Cu–Cl–Co 107°)", "Cl3": "1 Cu at 2.24 Å and 1 Co at 2.29 Å (Cu–Cl–Co 105°)"}, "shortest_distances_of_other_pairs_Å": {"Cu–Co": 3.6}, "lowest_mixture_of_other_formulas": [{"formula": "CoCl2", "space_group": "R-3m", "share_of_atoms": 0.5, "formation_energy_eV_per_atom": -1.06, "structure_is_from": "the Materials Project"}, {"formula": "CuBr2", "space_group": "C2/m", "share_of_atoms": 0.25, "formation_energy_eV_per_atom": -0.422, "structure_is_from": "the Materials Project"}, {"formula": "CuCl2", "space_group": "C2/m", "share_of_atoms": 0.25, "formation_energy_eV_per_atom": -0.73, "structure_is_from": "the Materials Project"}], "energy_above_that_mixture_meV_per_atom": 96}, "structure": {"cell": {"a": 6.244, "b": 6.331, "c": 5.807, "alpha": 122.76, "beta": 122.63, "gamma": 88.74}, "sites": [["Cu", "1a", 0, 0, 0], ["Co", "1a", 0.7397, 0.2332, 0.4822], ["Br", "1a", 0.1208, 0.6173, 0.7757], ["Cl", "1a", 0.3536, 0.2996, 0.1858], ["Cl", "1a", 0.6771, 0.1569, 0.787], ["Cl", "1a", 0.8335, 0.8755, 0.1855]], "relaxed_in": "r²SCAN+U+rVV10 (U = 2.3 eV on Co)", "before_relaxation": {"source": "a calculated one from the Open Quantum Materials Database", "space_group": "P1", "cell": {"a": 5.675, "b": 5.735, "c": 6.388, "alpha": 115.55, "beta": 116.22, "gamma": 90.08}, "sites": [["Cu", "1a", 0, 0, 0], ["Co", "1a", 0.7447, 0.2348, 0.4887], ["Br", "1a", 0.1086, 0.6067, 0.7409], ["Cl", "1a", 0.3844, 0.3324, 0.2446], ["Cl", "1a", 0.6556, 0.1242, 0.741], ["Cl", "1a", 0.8652, 0.9027, 0.2471]]}}, "notes_on_the_results": {"notes": ["The crystal's relaxation moved far from the starting structure.", "Through its 1 Br and 3 Cl, Cu shares corners with 4 Co. Through its 1 Br and 3 Cl, Co shares corners with 4 Cu.", "The magnetic order is undecided, since the lowest states are too close to rank with confidence.", "The gap depends on the order: in r²SCAN+U+rVV10 and on the same k-points, another state, with opposed spins and no net moment, has a gap that is 0.13 eV wider.", "Occupations of the d shells' natural orbitals, out of 1 for each spin, with U = 2.3 eV on Co: Co, majority 1.00 × 5 and minority 0.99, 0.97, 0.14, 0.10 × 2.", "The electrons with a U may settle in several states, and this is the lowest that a search found in this cell.", "The band gap runs from the top of the valence bands at Γ in the majority spin to the bottom of the conduction bands at the zone-boundary point k = (0.5, 0.5, −0.5) in the other. The least direct gap within one spin lies at Γ. Here k is in the reciprocal axes of the conventional cell.", "The crystal has moments on Cu, which has no U, and in our tests on such compounds the gap in r²SCAN+U+rVV10 was typically a third of HSE06's."]}, "run_times": {"relaxation_and_ground_state": ["The learned potential PET-OMat, first guess at the structure, which DFT may not use (6 atoms): 11 s on 4 vCPUs (AMD EPYC).", "r²SCAN+U+rVV10 single point, 11 runs (6 atoms): from 15 s (96 k-points, light settings) to 48 s (4×4×4 k-mesh, spin-polarised) on 4 vCPUs (Intel Xeon), summing to 4.5 min.", "r²SCAN+U+rVV10 single point, 30 runs (spin-polarised): from 10 s (12 atoms, 48 k-points, light settings) to 1.7 min (24 atoms, 96 k-points) on 16 vCPUs, summing to 12 min.", "r²SCAN+U+rVV10 search for the lowest filling of the orbitals, 2 runs (6 atoms, 3×3×3 k-mesh, spin-polarised, light settings): 38 to 61 s each on 4 vCPUs (Intel Xeon).", "r²SCAN+U+rVV10 relaxation, 4 runs (spin-polarised): from 21 s (6 atoms, 5×5×5 k-mesh, 2 steps) to 2.8 min (24 atoms, 36 k-points, 5 steps) on 16 vCPUs (Intel Xeon), summing to 6.0 min.", "r²SCAN+U+rVV10 single point with band energies, 3 runs (6 atoms, 384 k-points, spin-polarised): from 16 s (bands at 29 k-points) to 61 s (bands at 421 k-points) on 16 vCPUs, summing to 1.7 min.", "Together these used 5.8 vCPU-hours."]}}